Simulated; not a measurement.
{"formula": "C3H5N5O", "space_group": "P2_1/c", "property": "band gap under pressure", "method": {"name": "r²SCAN+rVV10, from cells of slightly less and more volume with the shape and atoms relaxed, at 0 K", "program": "dft", "known_error": "In our tests of r²SCAN on nine mostly stiff crystals without moments, the gap's dE/d ln V was on average 1.0 eV from the measured one and its dE/dP 7 meV per GPa, though a soft crystal's error per GPa can be many times that."}, "notes": ["Its molecules, chains or layers are only weakly bound to one another, so the modulus, and any slope per GPa, is rough.", "The remaining notes are on the crystal's structure and ground state.", "In a crystal of molecules, the gap in r²SCAN+rVV10 was typically 35 to 45% narrower than by G₀W₀ in our tests."], "structure": {"cell": {"a": 4.714, "b": 9.59, "c": 11.639, "beta": 106.87}, "sites": [["C", "4e", 0.1998, 0.2257, 0.3736], ["C", "4e", 0.261, 0.5115, 0.871], ["C", "4e", 0.2645, 0.7336, 0.3883], ["H", "4e", 0.0995, 0.1506, 0.0759], ["H", "4e", 0.0454, 0.6221, 0.9673], ["H", "4e", 0.1531, 0.5314, 0.3951], ["H", "4e", 0.4784, 0.0793, 0.2618], ["H", "4e", 0.5163, 0.6014, 0.779], ["O", "4e", 0.4762, 0.715, 0.3467], ["N", "4e", 0.1029, 0.6307, 0.414], ["N", "4e", 0.1415, 0.1017, 0.4055], ["N", "4e", 0.1839, 0.6334, 0.9142], ["N", "4e", 0.2352, 0.1575, 0.8525], ["N", "4e", 0.4381, 0.5101, 0.8019]], "relaxed_in": "r²SCAN+rVV10", "starting_structure": "a measured one from the Crystallography Open Database"}, "values": {"gap_slope_with_pressure_meV_per_GPa": -79.9, "gap_slope_with_log_volume_eV": 1.5, "least_direct_gap_slope_with_log_volume_eV": 1.5, "hydrostatic_bulk_modulus_GPa": 18.8}, "ground_state": {"method": "r²SCAN+rVV10", "program": "dft", "energy_above_hull_meV_per_atom": 77, "band_gap_eV": 3.94, "magnetic_order": "none"}, "notes_on_the_results": {"notes": ["With 2% less and more volume (steps of 0.02 in ln V), and the shape and atoms relaxed, the pressure changes by +0.40 and −0.35 GPa, which is a bulk modulus of 18.8 GPa. Each 1% of volume changes a by 0.30%, b by 0.12% and c by 0.44%, and the angles too.", "The r²SCAN+rVV10 gap changes by −30 meV when squeezed and by +30 meV when stretched, so dE/d ln V is 1.50 eV and dE/dP is −79.9 meV per GPa.", "The gap stays direct, so the least direct gap has nearly the same slope.", "The remaining notes are on the crystal's structure and ground state.", "Its volume ends 5% smaller than in the measured structure from which it began. The calculation leaves out thermal and zero-point expansion."]}, "run_times": {"this_property": ["r²SCAN+rVV10 relaxation in a fixed cell, 7 runs (56 atoms, 84 k-points): from 29 s (1 step) to 3.1 min (8 steps) on 16 vCPUs (Intel Xeon), summing to 8.4 min.", "r²SCAN+rVV10 single point with band energies, 3 runs (56 atoms, 20 k-points): from 17 s (bands at 73 k-points) to 38 s (bands at 28 k-points) on 16 vCPUs (Intel Xeon), summing to 75 s.", "Together these used 2.6 vCPU-hours."]}}